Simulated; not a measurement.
{"step": "Mo((CH3)3CN)2(N(CH3)2)2* → Mo((CH3)3CN)2(CH3NCH2)(N(CH3)2)* + H*", "face": "Mo(110)", "about": "Part of a network of reactions for the thermal atomic layer deposition of Mo on itself. The slab was cut from the crystal at rev-vdW-DF2's lattice (a = 3.149 Å), and is 6.7 Å thick, with its lowest 50% of atoms held. In rev-vdW-DF2's tests of this slab with Cl, CO and an adatom, a finer k-mesh than the energies' moved an energy of adsorption by up to 0.03 eV (1.5%), a wider cell (where the site was the same) by 0.02 eV (0.8%), and more held layers by 0.02 eV (0.9%), where the percentages are of those energies' mean size. ", "method": "Plane-wave PAW DFT in our DFT code. rev-vdW-DF2 made the structures and vibrations, from starts that learned potentials proposed, and r²SCAN+rVV10, optB88-vdW and RPBE are single points on those structures. optB88-vdW is close kin to rev-vdW-DF2, so their agreement shows little, and RPBE has no dispersion, so it binds large fragments too weakly. A star marks what is adsorbed. Each fragment is alone in its cell on a clean face, where a film that grows is crowded and rough. Energies are electronic, with no zero-point energy unless they say so. The slab is Mo100, with its lowest 50 atoms held, in a cell of 1.75 nm² by 25 Å, with a dipole correction. Its k-mesh is 2×2 shifted for structures and 3×3 for energies, which are extrapolated from a Gaussian smearing of 0.2 eV. Each energy had a search for lower electronic states. rev-vdW-DF2's also tested for a magnet, and the other methods have spin only where it found one. Wavenumbers are with the slab held still, so by the reduced mass the stretch of a bond to one of its atoms is too low, by up to about half where that atom is much the lighter. Reactants and products are each at their lowest found, and apart, from runs that aren't among those timed here. For a metal complex that any cycle doses, a whole silane, H2, O2, O3 and N2O, that is only among the forms in which it lands from the gas. Free molecules and solids were relaxed in rev-vdW-DF2 too, in cells and meshes of their own, and each method has one cutoff for them and the slab. Atoms count as bonded within 1.22 times the sum of their covalent radii plus 0.1 Å, and hollows of different stacking aren't told apart.", "search": "The learned potential PET-MAD began 18 scans and 40 guesses with the bonds half made, and refined the lowest, which it also tried at 24 other places. Another learned potential climbed from 32 copies of the lowest tops. DFT tried 1 of the lowest paths, and a lower one may exist. Moves between sites and conformers are taken to be faster than the step. One calculator jumped between all these structures, which is the likely cause of any warning on its trajectory's energy.", "known_errors": ["Against 15 barriers of small molecules on Ru, Rh, Ir and NiAl, derived from measurements (three are those of functionals that match molecular beams, one of them RPBE), the mean absolute error was 0.41 eV (46% of the mean size) in rev-vdW-DF2, 0.50 (55%) in r²SCAN+rVV10, 0.35 (39%) in optB88-vdW and 0.16 (18%) in RPBE. On average rev-vdW-DF2 put the 7 from the gas 0.56 eV (77%) too low, the 5 splittings on the surface 0.29 eV (31%) too low and the 3 recombinations 0.28 eV (22%) too high. In rev-vdW-DF2, 29 differences between them of over 0.2 eV (0.87 on average) were 58% off, and 86% had the right sign. So rev-vdW-DF2 missed our pass mark (0.2 eV and 25%, with differences under 50% off and 85% right in sign). RPBE met it. Trends between faces are barely tested. No measured case had a halogen, a precursor or a large ligand, or was on Mo or a silicide.", "In all 26 whole reactions that were checked against tabulated enthalpies (of metal halides, carbonyls and RuO₄), all four methods put the way from the gaseous precursor to the film too far uphill, by a mean 1.6 to 1.9 eV a molecule (47% to 57% of the mean size). Their spread doesn't show this error, and how it's shared among the steps is unknown.", "A random 162 steps were searched again on PET-MAD alone, about three times as hard and from another seed. In rev-vdW-DF2 its top was over 0.1 eV lower (about 14% of a typical barrier) in 24, and that much higher in 11. Only 10 of the lower ones were converged saddles that lead to the products, and those were at most 0.5 eV lower.", "As a test of the program alone, VASP made r²SCAN+rVV10 single points on the same structures for 1099 steps of smaller fragments without spin. Its barriers differed from our DFT code's by a mean 0.004 eV (0.6% of their mean size), and by at most 0.03."], "outcome": "The top is a saddle that was converged on DFT's forces, with a negative curvature along its mode. DFT relaxations from its two sides gave the structures before and after it. Those could stop at 0.05 eV/Å, so either may be a shelf and no true minimum.", "top_above_the_reactants_eV": {"rev-vdW-DF2": 0.42, "r²SCAN+rVV10": 0.45, "optB88-vdW": 0.49, "RPBE": 0.48, "range": "0.07 eV, 15% of their mean size (0.07 eV without RPBE)"}, "top_above_the_free_molecule_eV": {"rev-vdW-DF2": -4.26, "r²SCAN+rVV10": -4.83, "optB88-vdW": -4.19, "RPBE": 0.05, "range": "4.88 eV, 146% of their mean size (0.64 eV without RPBE)", "signs": "differ, but only by RPBE's"}, "reaction_energy_eV": {"rev-vdW-DF2": -0.9, "r²SCAN+rVV10": -0.96, "optB88-vdW": -0.86, "RPBE": -1.12, "range": "0.26 eV, 27% of their mean size (0.10 eV without RPBE)", "signs": "agree"}, "rates": {"about": "By transition-state theory, at kT/h over the highest in free energy of the top and the two sides, with no tunnelling, diffusion or count of equivalent paths. Where two fragments meet, a constant is per site, and is to be multiplied by both coverages. The adsorbate's atoms vibrate harmonically on a rigid slab, with imaginary modes and those under 50 cm⁻¹ raised to that, which understates the entropy of what is loosely bound.", "°C": [200, 300, 400], "forward": {"rev-vdW-DF2_zero_point_change_to_the_top_eV": -0.15, "rev-vdW-DF2_prefactor_over_the_top_at_300_°C_per_s": "6.5e+12", "log10_rate_constant_per_s": {"rev-vdW-DF2": [9.9, 10.5, 10.9], "r²SCAN+rVV10": [9.6, 10.2, 10.6], "optB88-vdW": [9.2, 9.8, 10.3], "RPBE": [9.3, 9.9, 10.4], "range": [0.7, 0.7, 0.6], "range_without_RPBE": [0.7, 0.7, 0.6]}}, "backward": {"rev-vdW-DF2_zero_point_change_to_the_top_eV": 0.03, "rev-vdW-DF2_prefactor_over_the_top_at_300_°C_per_s": "3.9e+12", "log10_rate_constant_per_s": {"rev-vdW-DF2": [-1.8, 0.7, 2.5], "r²SCAN+rVV10": [-2.9, -0.1, 1.8], "optB88-vdW": [-2.2, 0.4, 2.2], "RPBE": [-4.8, -1.8, 0.4], "range": [3.0, 2.5, 2.1], "range_without_RPBE": [1.1, 0.8, 0.7]}}, "from_the_gas": {"about": "Of an ideal gas that is trapped at every collision, and then either leaves or takes this step, on 15 sites a nm².", "collisions_per_site_and_s_at_10_Pa": [4500.0, 4100.0, 3700.0], "log10_chance_per_collision": {"rev-vdW-DF2": [0.0, 0.0, 0.0], "r²SCAN+rVV10": [0.0, 0.0, 0.0], "optB88-vdW": [0.0, 0.0, 0.0], "RPBE": [-9.5, -9.7, -9.8], "range": [9.5, 9.7, 9.8], "range_without_RPBE": [0.0, 0.0, 0.0]}}}, "in_rev-vdW-DF2": {"apart": {"Mo((CH3)3CN)2(N(CH3)2)2*": "Mo to 4 Mo; N to 1 Mo (×4)", "Mo((CH3)3CN)2(CH3NCH2)(N(CH3)2)*": "Mo to 4 Mo; C to 3 Mo; H to 1 Mo; N to 1 Mo (×3)", "H*": "H to 3 Mo"}, "along_the_path": {"before": {"eV_against_the_top_on_the_structures_mesh": -0.42, "parting_C44–H46_Å": 1.11, "bonded": "Mo to 4 Mo; N to 1 Mo (×4)"}, "top": {"eV_against_the_top_on_the_structures_mesh": 0.0, "parting_C44–H46_Å": 1.6, "bonded": "Mo to 4 Mo; N to 1 Mo (×4); C to 1 Mo; H to 2 Mo"}, "after": {"eV_against_the_top_on_the_structures_mesh": -1.1, "parting_C44–H46_Å": 2.78, "bonded": "Mo to 4 Mo; N to 1 Mo (×4); C to 3 Mo; H to 3 Mo"}}, "at_the_top": {"bonds_to_the_slab_Å": {"Mo1–Mo(s)": [2.66, 2.67, 2.82, 2.82], "N15–Mo(s)": [1.98], "N29–Mo(s)": [1.98], "N34–Mo(s)": [2.2], "N43–Mo(s)": [2.22], "C44–Mo(s)": [2.44], "H46–Mo(s)": [1.85, 2.06]}, "own_bonds_Å": {"C2–C6": 1.54, "C6–C7": 1.54, "C6–C11": 1.54, "Mo1–N15": 2.07, "C6–N15": 1.49, "C16–C20": 1.54, "C20–C21": 1.54, "C20–C25": 1.54, "Mo1–N29": 2.06, "C20–N29": 1.49, "Mo1–N34": 2.19, "C30–N34": 1.46, "N34–C35": 1.46, "Mo1–N43": 2.2, "C39–N43": 1.46, "N43–C44": 1.42}, "bader_charge_e": -1.81, "bader_charges_e": {"Mo1": 1.2, "C2": 0.02, "C6": 0.35, "C7": 0.01, "C11": 0.0, "N15": -1.12, "C16": 0.01, "C20": 0.35, "C21": 0.02, "C25": 0.01, "N29": -1.12, "C30": 0.28, "N34": -1.1, "C35": 0.27, "C39": 0.29, "N43": -1.12, "C44": 0.16}, "work_function_eV": {"clean": 4.84, "with_it": 3.57}, "d_band_centre_of_the_bonded_atoms_when_clean_eV": -0.2, "largest_move_of_a_slab_atom_Å": 0.36, "wavenumbers_cm-1": "933i 48 62 65 74 85 87 104 123 134 139 163 170 184 197 201 203 215 227 238 241 250 259 263 266 271 273 284 287 294 298 310 330 332 335 357 359 400 403 433 446 491 499 508 513 516 529 533 553 645 762 767 781 879 881 885 888 904 906 912 928 932 952 976 988 990 999 1001 1003 1055 1073 1087 1102 1115 1135 1138 1155 1164 1170 1170 1185 1186 1195 1310 1317 1326 1330 1350 1353 1355 1361 1374 1385 1388 1391 1393 1401 1406 1408 1414 1417 1420 1431 1435 1437 1440 1445 1449 1463 1469 1477 1495 2787 2790 2803 2810 2847 2856 2860 2865 2872 2881 2888 2898 2914 2921 2927 2944 2972 2975 2980 2986 2989 2990 2998 3001 3035 3055 3056 3064 3068", "structure_Å": "Mo1 0.00 0.00 2.14; C2 -2.32 3.16 3.73; H3 -3.06 3.49 4.48; H4 -2.52 3.72 2.80; H5 -1.33 3.44 4.10; C6 -2.46 1.64 3.50; C7 -1.93 0.88 4.73; H8 -2.09 -0.20 4.62; H9 -2.43 1.22 5.65; H10 -0.85 1.07 4.85; C11 -3.97 1.39 3.34; H12 -4.26 0.33 3.28; H13 -4.35 1.92 2.44; H14 -4.51 1.82 4.20; N15 -1.69 1.19 2.31; C16 3.86 -1.33 3.53; H17 4.03 -0.25 3.62; H18 4.35 -1.69 2.60; H19 4.38 -1.82 4.37; C20 2.37 -1.73 3.53; C21 2.36 -3.27 3.58; H22 1.38 -3.69 3.79; H23 3.05 -3.62 4.37; H24 2.73 -3.69 2.63; C25 1.68 -1.17 4.79; H26 2.16 -1.54 5.70; H27 0.62 -1.49 4.82; H28 1.72 -0.07 4.80; N29 1.66 -1.21 2.33; C30 0.77 3.06 2.68; H31 0.72 3.09 3.78; H32 -0.25 3.24 2.29; H33 1.45 3.89 2.37; N34 1.28 1.77 2.20; C35 2.67 1.69 2.65; H36 2.75 1.61 3.75; H37 3.23 2.61 2.36; H38 3.16 0.80 2.22; C39 -0.89 -3.04 2.71; H40 0.13 -3.27 2.36; H41 -1.58 -3.86 2.38; H42 -0.88 -3.05 3.82; N43 -1.33 -1.75 2.18; C44 -2.75 -1.65 2.30; H45 -3.09 -0.61 2.34; H46 -3.51 -2.67 1.33; H47 -3.18 -2.26 3.10; Mo(s) -1.75 1.28 0.33; Mo(s) -0.92 -1.34 0.03; Mo(s) 0.97 1.35 0.06; Mo(s) 1.78 -1.26 0.35; Mo(s) -3.67 -1.32 0.07; Mo(s) -2.72 -3.94 -0.10"}}, "notes": ["Whatever has over nine atoms other than H is in a wider cell than the rest. Each energy is taken against its own cell's clean slab."], "run_times": ["a search for a fragment's poses with the learned potential PET-MAD (147 atoms): 1,526 s on 16 vCPUs (AMD EPYC).", "a search for a step's saddles with the learned potential PET-MAD (147 atoms): 1,218 s on 16 vCPUs (AMD EPYC).", "rev-vdW-DF2 search for a saddle and its ends in our DFT code, with the learned potential PET-MAD choosing the steps (147 atoms): 1,069 s on 16 vCPUs (AMD EPYC).", "rev-vdW-DF2 relaxation of a slab in our DFT code (100 atoms): 112 s on 16 vCPUs (AMD EPYC).", "rev-vdW-DF2 single point on a slab in our DFT code, with a search for lower electronic states, 3 runs (100 to 147 atoms): 64 to 610 s each on 16 vCPUs (AMD EPYC).", "r²SCAN+rVV10 single point on a slab in our DFT code, with a search for lower electronic states, 2 runs (100 to 147 atoms): 253 to 272 s each on 16 vCPUs (AMD EPYC).", "optB88-vdW single point on a slab in our DFT code, with a search for lower electronic states, 2 runs (100 to 147 atoms): 78 to 108 s each on 16 vCPUs (AMD EPYC).", "RPBE single point on a slab in our DFT code, with a search for lower electronic states, 2 runs (100 to 147 atoms): 63 to 84 s each on 16 vCPUs (AMD EPYC).", "searches for saddles and their ends with a learned potential, and not DFT (147 atoms): 21 s on one shared H100.", "rev-vdW-DF2 force constants of an adsorbate by finite differences in our DFT code, 8 runs (147 atoms): 1,199 to 2,012 s each on 16 vCPUs (AMD EPYC, Intel Xeon)."]}